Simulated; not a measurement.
{"material": "Tl(0001) on N-ended Ta₂N(11−21) (ε-Fe₂N structure)", "family": "metal films on conducting carbides and nitrides", "design": {"metal": "Tl(0001)", "substrate": "Ta2N(11-21):N"}, "interface": "Tl(0001) on N-ended Ta₂N(11−21) (ε-Fe₂N structure)", "metal_structure": "hcp", "model": "A clean film on a clean face, at 0 K. It is strained to a common cell with at least six of its atoms to a layer, and never to a smaller one or a multiple of that, even where the two lattices match, so it usually meets the face at many different sites. The work of adhesion is the work to part them, or twice the metal's surface energy if that is less. The contact angle follows from it by the Young–Dupré equation.", "method": "r²SCAN+rVV10 with PAW at 450 eV, in the DFT code. The learned potential PET-MAD searched for the face's reconstruction and the film's placing, and DFT relaxed the lowest that it found, with the ceramic's lower half held and the film's outer layers rigid. There is no dipole correction. Each material's crystal and surface energy, and an insulator's band edges, were calculated once beforehand, and aren't among this design's timed runs.", "check_against_measurements": {"summary": "The work of adhesion was compared with published wetting, mostly read at second hand (Samsonov 1980, Xiao 1996, Nicholas 1998, Frage 2002, and others). Nearly all is of liquid drops, whose works were divided by 0.78, the median ratio of the liquids' measured tensions to the calculated surface energies. Only six pairs on these crystals were scored, too few for a verdict. Changes between Ag, Cu, Co and Ni on TiN were 0.89 J/m² off, against 1.68 for predicting none. The one change of substrate was 2.7 J/m² off, against a single doubtful angle for Co on ZrN, so the least change is supported only for a change of metal. On TiN and TiC, Ag, Cu, Co and Sn came out 0.5 to 1.2 J/m² too high. Pairs that reacted in the laboratory or were disputed were left out, though some are allowed here, such as Co on TiC. The angle was not scored, and the height is unchecked. Those six are all on the rock salt structure. Two that were found later, Cu on Mo₂C and Ag on Ti₂SnC, were missed by 0.1 and 0.2 J/m². The second was calculated to wet fully, so its value is just twice silver's surface energy. The other structures are unchecked, as are films of Sb, Bi and compounds.", "properties": {"work of adhesion": {"bar": "missed, with an error in a change of 1.30 J/m² where at most 0.45 was allowed, on 4 independent changes where 8 were needed", "least_change_taken_as_resolved": "1.5 J/m²"}}}, "warnings": ["This face's ending names its highest atoms, or an ionic crystal's highest cation, which needn't make up its whole outer plane.", "To fit the cell, the film is strained by over 7% in one direction, far more than a thick film would hold. The work to part is that strained film's, while the metal's surface energy, which sets the contact angle and caps the work of adhesion, is the unstrained one."], "work_of_adhesion_J_per_m2": 0.94, "work_to_part_J_per_m2": 0.98, "work_to_part_before_sides_relax_J_per_m2": 1.17, "work_to_part_by_PET_MAD_J_per_m2": 0.66, "given_back_as_sides_relax_J_per_m2": {"film": 0.09, "ceramic": 0.09}, "contact_angle_degrees": 0, "metal_surface_energy_J_per_m2": 0.47, "ceramic_surface_energy_mean_of_both_faces_J_per_m2": 2.89, "first_layer_above_highest_ceramic_atom_angstrom": 2.02, "first_layer_to_nearest_ceramic_atom": {"Tl–Ta": {"least_angstrom": 3.11, "mean_angstrom": 3.35, "film_atoms": 10, "film_atoms_near_the_least": 8, "near_means_within_angstrom": 0.35}, "Tl–N": {"least_angstrom": 2.53, "mean_angstrom": 2.83, "film_atoms": 10, "film_atoms_near_the_least": 5, "near_means_within_angstrom": 0.35}}, "in_the_top_angstrom_of_a_cell_of_the_bare_face": "4 N and 3 Ta", "area_angstrom2": 102.1, "film_principal_strains": [0.0458, -0.0738], "angle_as_laid_between_film_shortest_in_plane_bond_and_face_shortest_repeat_degrees": 0.0, "k_mesh": [4, 2, 1], "crystals": ["Ta₂N is indexed in P-31m, with a = 5.279 Å, c = 4.921 Å, as DFT relaxed it. It started from the Materials Project's entry mp-1079438, which PET-MAD relaxed first."], "structure_relaxed_by_PET_MAD": {"cell_angstrom": [[7.217, 0.0, 0.0], [2.849, 14.149, 0.0], [0.0, 0.0, 29.939]], "elements": ["Ta", "Ta", "Ta", "Ta", "Ta", "Ta", "N", "N", "Ta", "Ta", "Ta", "Ta", "Ta", "Ta", "N", "N", "N", "N", "Ta", "Ta", "Ta", "Ta", "Ta", "Ta", "N", "N", "Ta", "Ta", "Ta", "Ta", "Ta", "Ta", "N", "N", "N", "N", "Ta", "Ta", "Ta", "Ta", "Ta", "Ta", "N", "N", "Ta", "Ta", "Ta", "Ta", "Ta", "Ta", "N", "N", "N", "N", "Ta", "Ta", "Ta", "Ta", "Ta", "Ta", "N", "N", "Ta", "Ta", "Ta", "Ta", "Ta", "Ta", "N", "N", "N", "N", "Tl", "Tl", "Tl", "Tl", "Tl", "Tl", "Tl", "Tl", "Tl", "Tl", "Tl", "Tl", "Tl", "Tl", "Tl", "Tl", "Tl", "Tl", "Tl", "Tl", "Tl", "Tl", "Tl", "Tl", "Tl", "Tl", "Tl", "Tl", "Tl", "Tl", "Tl", "Tl", "Tl", "Tl", "Tl", "Tl", "Tl", "Tl", "Tl", "Tl"], "positions_angstrom": [[5.106, 4.09, 5.674], [6.53, 11.165, 5.674], [3.019, 6.564, 5.656], [4.444, 13.639, 5.656], [6.937, 1.785, 5.663], [8.361, 8.86, 5.663], [1.862, 1.575, 5.519], [3.287, 8.65, 5.519], [2.045, 3.654, 5.948], [3.469, 10.729, 5.948], [3.994, 1.327, 5.938], [5.418, 8.402, 5.938], [7.42, 6.055, 5.875], [8.844, 13.13, 5.875], [7.181, 3.943, 5.5], [8.605, 11.017, 5.5], [3.555, 4.91, 6.831], [4.979, 11.984, 6.831], [1.729, 1.43, 7.822], [3.154, 8.504, 7.822], [7.042, 3.779, 7.852], [8.466, 10.854, 7.852], [5.095, 6.152, 7.803], [6.52, 13.227, 7.803], [7.208, 5.921, 7.96], [8.632, 12.996, 7.96], [5.968, 0.986, 8.215], [7.393, 8.061, 8.215], [2.098, 5.686, 8.199], [3.522, 12.761, 8.199], [4.06, 3.332, 8.212], [5.484, 10.407, 8.212], [3.608, 6.893, 9.187], [5.033, 13.968, 9.187], [7.47, 2.177, 9.187], [8.894, 9.252, 9.187], [7.067, 5.783, 10.144], [8.489, 12.855, 10.147], [3.646, 1.083, 10.165], [5.076, 8.157, 10.156], [1.714, 3.393, 10.178], [3.137, 10.469, 10.177], [3.843, 3.181, 10.385], [5.266, 10.258, 10.379], [4.083, 5.276, 10.519], [5.503, 12.354, 10.522], [5.979, 2.879, 10.61], [7.403, 9.962, 10.611], [0.68, 0.536, 10.523], [2.104, 7.612, 10.522], [7.66, 4.226, 13.63], [9.064, 11.301, 13.632], [5.608, 6.575, 11.485], [7.032, 13.644, 11.489], [3.67, 2.97, 12.533], [5.084, 10.046, 12.524], [1.75, 5.351, 12.587], [3.16, 12.42, 12.583], [5.689, 0.644, 12.484], [7.118, 7.716, 12.487], [0.572, 0.381, 12.741], [2.006, 7.457, 12.721], [0.859, 2.49, 12.754], [2.268, 9.56, 12.766], [2.676, 0.131, 12.87], [4.099, 7.198, 12.869], [5.989, 4.871, 12.759], [7.401, 11.943, 12.767], [4.171, 1.354, 13.615], [5.576, 8.436, 13.597], [3.82, 5.066, 12.775], [5.235, 12.146, 12.794], [14.324, 14.352, 15.971], [10.796, 14.626, 15.714], [8.815, 17.152, 15.52], [12.607, 17.368, 15.68], [11.254, 20.362, 15.793], [14.989, 20.197, 15.792], [10.016, 23.327, 15.544], [13.57, 23.084, 15.691], [11.953, 26.004, 16.15], [15.34, 25.903, 15.757], [9.058, 14.517, 18.862], [12.561, 14.555, 18.864], [10.968, 17.391, 18.582], [14.613, 17.323, 18.763], [13.106, 20.171, 18.767], [9.458, 20.19, 18.762], [11.54, 23.001, 18.772], [15.205, 23.003, 18.524], [13.569, 25.779, 18.974], [9.855, 25.846, 18.903], [14.24, 15.3, 21.681], [10.631, 15.3, 21.681], [9.036, 18.13, 21.681], [12.644, 18.13, 21.681], [11.049, 20.96, 21.681], [14.658, 20.96, 21.681], [9.454, 23.79, 21.681], [13.062, 23.79, 21.681], [11.467, 26.619, 21.681], [15.076, 26.619, 21.681], [8.758, 14.356, 24.439], [12.366, 14.356, 24.439], [10.771, 17.186, 24.439], [14.379, 17.186, 24.439], [12.784, 20.016, 24.439], [9.175, 20.016, 24.439], [11.189, 22.846, 24.439], [14.797, 22.846, 24.439], [13.202, 25.676, 24.439], [9.593, 25.676, 24.439]]}, "structure_relaxed_by_DFT": {"cell_angstrom": [[7.217, 0.0, 0.0], [2.849, 14.149, 0.0], [0.0, 0.0, 29.939]], "elements": ["Ta", "Ta", "Ta", "Ta", "Ta", "Ta", "N", "N", "Ta", "Ta", "Ta", "Ta", "Ta", "Ta", "N", "N", "N", "N", "Ta", "Ta", "Ta", "Ta", "Ta", "Ta", "N", "N", "Ta", "Ta", "Ta", "Ta", "Ta", "Ta", "N", "N", "N", "N", "Ta", "Ta", "Ta", "Ta", "Ta", "Ta", "N", "N", "Ta", "Ta", "Ta", "Ta", "Ta", "Ta", "N", "N", "N", "N", "Ta", "Ta", "Ta", "Ta", "Ta", "Ta", "N", "N", "Ta", "Ta", "Ta", "Ta", "Ta", "Ta", "N", "N", "N", "N", "Tl", "Tl", "Tl", "Tl", "Tl", "Tl", "Tl", "Tl", "Tl", "Tl", "Tl", "Tl", "Tl", "Tl", "Tl", "Tl", "Tl", "Tl", "Tl", "Tl", "Tl", "Tl", "Tl", "Tl", "Tl", "Tl", "Tl", "Tl", "Tl", "Tl", "Tl", "Tl", "Tl", "Tl", "Tl", "Tl", "Tl", "Tl", "Tl", "Tl"], "positions_angstrom": [[5.106, 4.09, 5.674], [6.53, 11.165, 5.674], [3.019, 6.564, 5.656], [4.444, 13.639, 5.656], [6.937, 1.785, 5.663], [8.361, 8.86, 5.663], [1.862, 1.575, 5.519], [3.287, 8.65, 5.519], [2.045, 3.654, 5.948], [3.469, 10.729, 5.948], [3.994, 1.327, 5.938], [5.418, 8.402, 5.938], [7.42, 6.055, 5.875], [8.844, 13.13, 5.875], [7.181, 3.943, 5.5], [8.605, 11.017, 5.5], [3.555, 4.91, 6.831], [4.979, 11.984, 6.831], [1.729, 1.43, 7.822], [3.154, 8.504, 7.822], [7.042, 3.779, 7.852], [8.466, 10.854, 7.852], [5.095, 6.152, 7.803], [6.52, 13.227, 7.803], [7.208, 5.921, 7.96], [8.632, 12.996, 7.96], [5.968, 0.986, 8.215], [7.393, 8.061, 8.215], [2.098, 5.686, 8.199], [3.522, 12.761, 8.199], [4.06, 3.332, 8.212], [5.484, 10.407, 8.212], [3.608, 6.893, 9.187], [5.033, 13.968, 9.187], [7.47, 2.177, 9.187], [8.894, 9.252, 9.187], [7.054, 5.778, 10.133], [8.48, 12.849, 10.128], [3.665, 1.072, 10.15], [5.09, 8.145, 10.156], [1.718, 3.395, 10.192], [3.14, 10.468, 10.19], [3.832, 3.184, 10.418], [5.255, 10.258, 10.411], [4.082, 5.29, 10.524], [5.494, 12.365, 10.516], [5.968, 2.895, 10.58], [7.39, 9.969, 10.582], [0.682, 0.557, 10.524], [2.113, 7.628, 10.528], [7.676, 4.312, 13.628], [9.077, 11.381, 13.617], [5.61, 6.576, 11.47], [7.034, 13.648, 11.46], [3.682, 3.0, 12.56], [5.087, 10.07, 12.55], [1.744, 5.395, 12.57], [3.157, 12.47, 12.57], [5.661, 0.681, 12.448], [7.094, 7.762, 12.468], [0.552, 0.405, 12.722], [1.99, 7.472, 12.715], [0.792, 2.534, 12.753], [2.216, 9.592, 12.762], [2.648, 0.173, 12.819], [4.078, 7.23, 12.843], [5.996, 4.877, 12.741], [7.414, 11.928, 12.698], [4.163, 1.334, 13.607], [5.574, 8.434, 13.604], [3.811, 5.106, 12.732], [5.235, 12.196, 12.725], [14.223, 14.399, 15.941], [10.747, 14.652, 15.651], [8.656, 17.091, 15.317], [12.521, 17.401, 15.546], [11.369, 20.4, 15.798], [15.132, 20.3, 15.618], [10.076, 23.356, 15.402], [13.585, 23.16, 15.53], [11.87, 26.089, 16.082], [15.346, 25.882, 15.57], [9.008, 14.513, 18.639], [12.5, 14.609, 18.685], [10.895, 17.424, 18.42], [14.57, 17.345, 18.509], [13.168, 20.213, 18.557], [9.467, 20.21, 18.575], [11.56, 23.023, 18.562], [15.29, 23.018, 18.251], [13.624, 25.748, 18.678], [9.823, 25.88, 18.672], [14.32, 15.264, 21.331], [10.712, 15.264, 21.331], [9.117, 18.094, 21.331], [12.725, 18.094, 21.331], [11.13, 20.924, 21.331], [14.738, 20.924, 21.331], [9.535, 23.754, 21.331], [13.143, 23.754, 21.331], [11.548, 26.583, 21.331], [15.156, 26.583, 21.331], [8.838, 14.321, 24.089], [12.447, 14.321, 24.089], [10.851, 17.15, 24.089], [14.46, 17.15, 24.089], [12.864, 19.98, 24.089], [9.256, 19.98, 24.089], [11.269, 22.81, 24.089], [14.878, 22.81, 24.089], [13.282, 25.64, 24.089], [9.674, 25.64, 24.089]]}, "work_of_adhesion_is_capped": "The calculated work to part is larger than the metal's own work of cohesion, so the work of adhesion is the latter. The work to part is the interface's, and a margin of under about 0.1 J/m² doesn't settle which would break first.", "run_times": ["search of a film's placings with PET-MAD (112 atoms): 58 s on 16 vCPUs (Intel Xeon).", "r²SCAN+rVV10 relaxation of a slab, 5 runs (40 to 112 atoms): 53 to 394 s each on 16 vCPUs (AMD EPYC, Intel Xeon)."]}